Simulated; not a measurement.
{"formula": "BaAg2SiSe4", "space_group": "I222", "property": "electronic permittivity and Born charges", "method": {"name": "HSE06 perturbation theory, with the ions held, on the structure from r²SCAN+rVV10", "program": "dft", "known_error": "In our tests of HSE06 on 19 crystals without moments, the electronic permittivity was typically 2% from the measured one, and at worst 35% too low."}, "notes": ["The indices and the reflectance, at normal incidence, hold well below the gap and above the vibrations, and the polarisability is by Clausius and Mossotti's relation. A single permittivity is a mean over directions, and the single index and the reflectance follow from the mean electronic permittivity. The principal indices are listed lowest first, and the birefringence is their spread.", "Tensors have x along a and y in the plane of a and b, and a Born tensor is that of the atom at its site's listed position, with a row for each direction of the field.", "The structure's stability wasn't tested in HSE06.", "The remaining notes are on the crystal's structure and ground state.", "r²SCAN+rVV10 puts Cu's and Ag's filled d levels too high, so such a compound's gap is typically 0.6 to 1.1 eV too narrow, and can close."], "caution": "Some of these results are doubtful; see the notes after them.", "structure": {"cell": {"a": 7.004, "b": 7.204, "c": 8.172}, "sites": [["Ag", "4i", 0, 0, 0.3116], ["Ba", "2b", 0.5, 0, 0], ["Si", "2d", 0, 0.5, 0], ["Se", "8k", 0.1869, 0.3115, 0.8436]], "relaxed_in": "r²SCAN+rVV10", "starting_structure": "a calculated one, made by putting other elements into a structure from the Materials Project or the Crystallography Open Database and relaxing it with the learned potential PET-OMat"}, "values": {"electronic_permittivity": 6.26, "refractive_index": 2.5, "principal_refractive_indices": [2.396, 2.513, 2.595], "birefringence": 0.198, "reflectance_below_the_gap": 0.184, "electronic_polarisability_Å3_per_formula_unit": 31.4, "electronic_permittivity_tensor": [[6.73, 0, 0], [0, 6.32, 0], [0, 0, 5.74]], "born_charges_e": [{"site": "Ag", "mean": 1.14, "tensor": [[1.37, -0.05, 0], [-0.22, 1.36, 0], [0, 0, 0.67]]}, {"site": "Ba", "mean": 2.8, "tensor": [[2.44, 0, 0], [0, 2.91, 0], [0, 0, 3.04]]}, {"site": "Si", "mean": 2.62, "tensor": [[2.83, 0, 0], [0, 2.3, 0], [0, 0, 2.74]]}, {"site": "Se", "mean": -1.92, "tensor": [[-2.0, 0.54, 0.1], [0.35, -1.98, -0.29], [0.02, -0.35, -1.78]]}]}, "ground_state": {"method": "r²SCAN+rVV10", "program": "dft", "energy_above_hull_meV_per_atom": 0, "magnetic_order": "none"}, "notes_on_the_results": {"notes": ["Those differ slightly, which adds to the error of any difference between the runs, and can by itself fail a check.", "The field's k-mesh was a little too coarse. So HSE06's response is corrected by two thirds of the change that r²SCAN shows from that mesh to a converged one, since HSE06's electronic permittivity changed by about that share in our tests. Uncorrected, the mean electronic permittivity is 6.15.", "Where the gap without exact exchange is narrow or closed, as it is here, HSE06's electronic permittivity can be far off."]}, "run_times": {"this_property": ["HSE06 single point (8 atoms, 45 k-points): 21 s on 16 vCPUs (Intel Xeon).", "HSE06 DFPT permittivity and Born charges with their ground state (8 atoms, 45 k-points): 18 min on 16 vCPUs (Intel Xeon).", "r²SCAN DFPT permittivity and Born charges with their ground state (8 atoms, 45 k-points): 3.6 min on 4 vCPUs (Intel Xeon).", "r²SCAN DFPT permittivity and Born charges with their ground state (8 atoms, 108 k-points, further k-points of its own for the field's response): 34 s on 16 vCPUs (AMD EPYC).", "Together these used 5.2 vCPU-hours."]}}